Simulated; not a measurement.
{"formula": "Cs2MgPa2Te6", "space_group": "C2/m", "property": "a calculation that gave no result", "of": {"calculation": "relaxation and ground state"}, "method": {"name": "r²SCAN+rVV10", "program": "dft"}, "structure": {"cell": {"a": 7.645, "b": 13.211, "c": 9.592, "beta": 105.51}, "sites": [["Cs", "4g", 0, 0.1673, 0], ["Mg", "2c", 0, 0, 0.5], ["Pa", "4h", 0, 0.333, 0.5], ["Te", "4i", 0.2686, 0, 0.3132], ["Te", "8j", 0.229, 0.1643, 0.6875]], "relaxed_in": null, "starting_structure": "a calculated one from the Alexandria database"}, "notes_on_the_results": {"notes": ["The electrons settled in another state when the bands were calculated."]}, "run_times": {"relaxation_and_ground_state": ["The learned potential PET-MAD, first guess at the structure, which DFT may not use (11 atoms): 14 s on 4 vCPUs (AMD EPYC).", "r²SCAN+rVV10 single point, 4 runs (11 atoms): from 21 s (30 k-points, light settings) to 63 s (30 k-points, spin-polarised, light settings) on 4 vCPUs (Intel Xeon), summing to 2.9 min.", "r²SCAN+rVV10 single point, 10 runs (spin-polarised): from 9 s (11 atoms, 40 k-points, light settings) to 29 s (22 atoms, 18 k-points, light settings) on 16 vCPUs, summing to 2.9 min.", "r²SCAN+rVV10 relaxation, 3 runs (11 atoms, spin-polarised): from 25 s (80 k-points, 2 steps) to 56 s (45 k-points, 7 steps) on 16 vCPUs, summing to 1.9 min.", "r²SCAN+rVV10 single point, 3 runs (spin-polarised): from 67 s (22 atoms, 20 k-points, light settings) to 7.0 min (11 atoms, 80 k-points) on 16 vCPUs (Intel Xeon), summing to 9.4 min.", "r²SCAN+rVV10 relaxation, 3 runs (11 atoms, spin-polarised): from 5.0 min (80 k-points, 2 steps) to 11 min (100 k-points, 5 steps) on 16 vCPUs (Intel Xeon), summing to 23 min.", "r²SCAN+rVV10 single point with band energies, 5 runs (11 atoms, 100 k-points, bands at 112 k-points, spin-polarised): 4.8 to 9.8 min each on 16 vCPUs (Intel Xeon), summing to 37 min.", "Together these used 20 vCPU-hours."]}}